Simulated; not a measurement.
{"formula": "Rb2UNp2Te6", "space_group": "C2/m", "property": "band gap", "method": {"name": "HSE06, without phonons or spin–orbit coupling", "program": "dft", "known_error": "We have no test on such magnets, and in our tests on four magnetic dioxides of actinides HSE06 missed the measured gap by 0.3 eV on average."}, "notes": ["The least direct gap is taken within one spin.", "HSE06 with spin–orbit coupling isn't set up here for magnets.", "Spin–orbit coupling, which is left out, splits a partly filled f shell, and may change this gap markedly.", "Coordinates of k are in the reciprocal axes of the conventional cell.", "The remaining notes are on the crystal's structure and ground state.", "A partly filled 5f shell has several states in r²SCAN, and a calculation can end in one that is up to 0.1 eV per atom above the lowest, with another gap and another ranking of the magnetic orders. In our tests, r²SCAN's volumes for metals with moments on uranium, plutonium or americium ran from 6% too small to 15% too large.", "The ground state's moments on uranium and neptunium are the spins alone, without the orbital moments that spin–orbit coupling brings. The real moments on uranium and neptunium, and their order, may be quite different, and in many such metals they vanish.", "DFT can miss strong correlation in the 5f bands of uranium and neptunium, so the real states at the Fermi level may be quite different.", "r²SCAN+rVV10 can give a metal moments that are too large, or that the real one lacks, and can choose the wrong order."], "caution": "The crystal's structure or ground state is in some doubt; see the notes after the results.", "values": {"band_gap_eV": 1.24, "gap_type": "indirect", "valence_top_at": "Γ", "conduction_bottom_at": "zone-boundary point k = (0.5, 0.5, −0.5)", "least_direct_gap_eV": 1.49, "least_direct_gap_at": "zone-boundary point k = (0.5, 0.5, −0.5)", "band_gap_with_spin_orbit_eV": null}, "structure": {"cell": {"a": 7.854, "b": 13.439, "c": 8.944, "beta": 106.99}, "sites": [["Rb", "4g", 0, 0.1693, 0], ["U", "2c", 0, 0, 0.5], ["Np", "4h", 0, 0.3336, 0.5], ["Te", "4i", 0.2619, 0, 0.2963], ["Te", "8j", 0.2331, 0.1623, 0.703]], "relaxed_in": "r²SCAN+rVV10", "starting_structure": "a calculated one from the Alexandria database"}, "ground_state": {"method": "r²SCAN+rVV10", "program": "dft", "energy_above_hull_meV_per_atom": 32, "band_gap_eV": 0.0, "band_gap_with_spin_orbit_eV": 0.0, "magnetic_order": "ferromagnetic", "kind_of_order_is_decided_in_this_method": false}, "notes_on_the_results": {"notes": ["Both edges belong to the majority spin.", "The structure was relaxed as a metal's, since r²SCAN+rVV10 leaves it no gap.", "The remaining notes are on the crystal's structure and ground state.", "The magnetic order is undecided, since an order that lay near or below parallel spins in rougher runs has no final run on this structure.", "The gap depends on the magnetic order: on the k-points of the final runs in r²SCAN+rVV10, an order with opposed spins at +15.2 meV per U or Np atom has a gap of about 0.4 eV, where the given order has none.", "The ground state's bands, in r²SCAN+rVV10, touch or overlap only slightly, and that functional can close a real gap.", "Spin–orbit coupling takes the ground state's density of states at the Fermi level from 0.09 to 0.03 per eV per atom."]}, "run_times": {"this_property": ["HSE06 single point with band energies (11 atoms, 3×3×3 k-mesh, bands at 11 k-points, spin-polarised): 49 min on 32 vCPUs (Intel Xeon).", "PBEsol+U single point, 2 runs (11 atoms, 8 k-points, spin-polarised): 53 s to 7.5 min each on 4 vCPUs (Intel Xeon).", "PBEsol+U search for the lowest filling of the orbitals (11 atoms, 8 k-points, spin-polarised, light settings): 5.3 min on 4 vCPUs (Intel Xeon).", "HSE06 single point with band energies, with its SCF unconverged, 2 runs (11 atoms, 3×3×3 k-mesh, bands at 11 k-points, spin-polarised): 1.8 to 4.9 min each on 32 vCPUs (Intel Xeon).", "Together these used 31 vCPU-hours."]}}